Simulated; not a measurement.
{"formula": "Na3BrCl2", "space_group": "P-3m1", "property": "electric field gradients and quadrupole couplings", "method": {"name": "r²SCAN", "program": "dft", "known_error": "In our tests on 74 crystals, 83 quadrupole couplings of various elements lay typically 10% from the measured ones, and within 25% four times in five, though small ones can be far off."}, "notes": ["The gradients are for atoms at rest. Vzz is the tensor's principal value of largest size. A coupling is the size of eQVzz/h, for the isotope's tabulated quadrupole moment Q (Stone, IAEA, INDC(NDS)-0833, 2021). A site's number counts its element's sites in the structure's order.", "The remaining notes are on the crystal's structure and ground state.", "The gap of a halide in r²SCAN is typically 25 to 35% too narrow, by our tests."], "caution": "The crystal's structure or ground state is in some doubt; see the notes after the results.", "values": {"sites": {"Na1": {"Vzz_1e21_V_per_m2": 0.107, "asymmetry": 0.0, "isotope": "23Na", "quadrupole_coupling_size_MHz": 0.269, "highest_NQR_line_MHz": 0.135}, "Na2": {"Vzz_1e21_V_per_m2": -0.037, "asymmetry": 0.0, "isotope": "23Na", "quadrupole_coupling_size_MHz": 0.093, "highest_NQR_line_MHz": 0.047}, "Br": {"Vzz_1e21_V_per_m2": 3.16, "asymmetry": 0.0, "isotope": "79Br", "quadrupole_coupling_size_MHz": 23.6, "highest_NQR_line_MHz": 11.8}, "Cl": {"Vzz_1e21_V_per_m2": -0.68, "asymmetry": 0.0, "Vzz_axis": "along c", "isotope": "35Cl", "quadrupole_coupling_size_MHz": 1.34, "highest_NQR_line_MHz": 0.668}}}, "structure": {"cell": {"a": 4.047, "c": 9.911}, "sites": [["Na", "1a", 0, 0, 0], ["Na", "2d", "1/3", "2/3", 0.3216], ["Br", "1b", 0, 0, 0.5], ["Cl", "2d", "1/3", "2/3", 0.8393]], "relaxed_in": "r²SCAN", "starting_structure": "a calculated one from the Materials Project"}, "ground_state": {"method": "r²SCAN", "program": "dft", "energy_above_hull_meV_per_atom": 6, "magnetic_order": "none"}, "notes_on_the_results": {"notes": ["By Löwdin's projections, Cl's p orbital along the axis of Vzz holds 1.93 electrons, and the two across it 1.93 each on average. These counts move charge from anions to cations, so they compare only between sites with like neighbours, and to about 0.03 electron. In our tests an imbalance of under 0.2 electron followed the gradient poorly.", "The remaining notes are on the crystal's structure and ground state.", "Learned potentials relaxed some other structures of this formula and put them higher, and DFT didn't calculate them, so one may still be lower."]}, "run_times": {"this_property": ["r²SCAN single point with electric field gradients (6 atoms, 243 k-points): 4 s on 4 vCPUs (Intel Xeon).", "r²SCAN single point (6 atoms, 243 k-points): 5 s on 4 vCPUs (Intel Xeon).", "Together these used 36 vCPU-seconds."]}}